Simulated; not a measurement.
{"formula": "Li4Be3(PO4)3I", "space_group": "P-43n", "property": "Bader charges", "method": {"name": "r²SCAN, with Bader's analysis of the density", "program": "our DFT code", "known_error": "In our tests on over 100 crystals, our DFT code's and VASP's mean charges of an element differed by 0.01 e in the median, and by about 0.3 e at most, in perchlorates, where our DFT code's match a calculation with all the electrons."}, "notes": ["A Bader charge is not an oxidation state: in a salt it's usually smaller, and in an alloy it also counts how the atoms share the space.", "Our own script averages the atoms' charges, and gives any maximum of the density on a bond between two like atoms of a non-metal or metalloid to those atoms.", "The values leave out spin–orbit coupling.", "The remaining notes are on the crystal's structure and ground state.", "The gap in r²SCAN is typically 20 to 30% too narrow, by our tests.", "With spin–orbit coupling a gap in r²SCAN is usually too narrow, so it needn't be nearer the real one than the gap without."], "caution": "The crystal's structure or ground state is in some doubt; see the notes after the results.", "structure": {"cell": {"a": 8.154}, "sites": [["Li", "8e", 0.195, 0.195, 0.195], ["Be", "6c", 0.25, 0.5, 0], ["P", "6d", 0.25, 0, 0.5], ["O", "24i", 0.0759, 0.3622, 0.646], ["I", "2a", 0, 0, 0]], "relaxed_in": "r²SCAN", "starting_structure": "a calculated one from the Materials Project"}, "values": {"mean_charges_e": {"Li": 0.91, "Be": 1.77, "P": 3.9, "O": -1.65, "I": -0.83}, "mean_basin_volumes_Å3": {"Li": 3.3, "Be": 1.3, "P": 2.7, "O": 16.0, "I": 53.7}}, "ground_state": {"method": "r²SCAN", "program": "our DFT code", "energy_above_hull_meV_per_atom": 0, "magnetic_order": "none"}, "notes_on_the_results": {"notes": ["The remaining notes are on the crystal's structure and ground state.", "The competing phase LiI in space group P6_3mc has its ions in tetrahedra, and isn't the usual form, which is rock salt."]}, "run_times": {"this_property": ["Our DFT code, r²SCAN single point with Bader charges (46 atoms, 5×5×5 k-mesh): 36 s on 16 vCPUs (Intel Xeon)."]}}